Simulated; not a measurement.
{"formula": "Sr2Rh4GaSn3", "space_group": "P-4m2", "property": "optical response and colour of a metal", "method": {"name": "r²SCAN", "program": "dft", "known_error": "In our tests on 21 metals, its reflectance near 633 nm missed the measured one by 4 percentage points in the median, but by 19 to 28 in copper, TiN and AuAl₂, and in an earlier test by 38 in VN."}, "notes": ["The spectrum is that of independent particles, without local fields or spin–orbit coupling. The free electrons' damping isn't calculated, but taken as 0.1 eV. The transitions between bands are smeared by 0.1 eV, and their lifetimes, which would smooth peaks and dips, are left out.", "A reflectance is a flat surface's at normal incidence, and the colour is that of its mirror reflection in daylight. They and ε are means over polarisations. The film is free-standing and has that mean ε, and the sunlight is AM1.5G. The sphere is far smaller than the wavelength, and a value for a range is a mean over photon energy.", "The lowest plasmon is taken as the first energy at which ε₁ rises through zero with an ε₂ under 2, or under 5 if that zero is sharp. The strongest peak of energy loss can lie far higher. Over 8 eV ε₁ often grazes zero, so the plasmon can be many eV wide, and another zero could have counted. Its energy hasn't been tested against measurement."], "structure": {"cell": {"a": 4.475, "c": 10.711}, "sites": [["Sr", "2g", 0, 0.5, 0.2503], ["Rh", "1a", 0, 0, 0], ["Rh", "1b", 0.5, 0.5, 0], ["Rh", "2g", 0, 0.5, 0.624], ["Ga", "1c", 0.5, 0.5, 0.5], ["Sn", "1d", 0, 0, 0.5], ["Sn", "2g", 0, 0.5, 0.8718]], "relaxed_in": "r²SCAN", "starting_structure": "a calculated one from the Alexandria database"}, "values": {"unscreened_plasma_energy_of_free_electrons_eV": 3.95, "least_unscreened_plasma_energy_over_polarisations_eV": 3.08, "polarisation_of_plasmon_and_onset": "across c", "lowest_plasmon_eV": 12.36, "interband_onset_eV": null, "reflectance_percent": {"450 nm": 52, "550 nm": 55, "633 nm": 58, "650 nm": 59}, "permittivity_at_633_nm": {"ε1": -5.9, "ε2": 14}, "interband_ε2": {"0.5 eV": 90, "0.75 eV": 54, "1 eV": 33, "1.25 eV": 27, "1.5 eV": 19, "2 eV": 13, "3 eV": 7.3, "5 eV": 4.5}, "plasmonic_quality_−ε1/ε2_at_633_nm": 0.43, "colour_CIELAB": {"L*": 79, "a*": 0, "b*": 3, "C*": 3}, "sunlight_absorbed_by_an_opaque_piece_percent": 37, "daylight_through_a_10_nm_film_percent": 33, "width_of_hyperbolic_range_eV": 0.0, "absorption_of_a_small_sphere_in_water_um2_per_um3": {"400 to 700 nm": 26, "700 to 1350 nm": 5.6}, "mean_interband_ε2_from_800_to_2500_nm": 42}, "ground_state": {"method": "r²SCAN", "program": "dft", "energy_above_hull_meV_per_atom": 21, "magnetic_order": "none"}, "notes_on_the_results": {"notes": ["The free electrons' plasma energy is 3.95 eV (4.3 across c and 3.1 along c). The plasmon is given for light polarised across c, where the crystal conducts best. That polarisation's ε₁ first rises through zero at 4.33 eV, but with an ε₂ of 4.4 that is too damped to count as a plasmon. With such a loss a zero counts only if its width is under a fifth of its energy, and this one's width is 4.12 eV. The lowest zero that is sharp, or has little loss, is the plasmon at 12.36 eV.", "Up to 8 eV, the mean ε₂ of the transitions between bands has a local peak of 90 at 0.5 eV. For light polarised across c, the ε₂ of the transitions between bands is already over 1 at 0.3 eV, the lowest energy that is looked at, so no onset is given. A clear window, in which it stays under 1 just above the plasmon, is looked for only where the plasmon lies under 5 eV.", "The absorption of a small sphere of it in water has no strong, clear peak between 0.5 and 5 eV, but rises to 59 μm² per μm³ by 5 eV. The sphere's plasmon needs ε₁ near −3.5 and a small ε₂.", "From 3.43 eV to 4.32 eV, ε₁ is negative for one polarisation and positive for another, and that is the widest of several such stretches. But to count as hyperbolic it has to be larger in size than ε₂ in both, and no such range is 0.05 eV wide. Within that stretch it comes nearest at 3.85 eV, where ε is −0.91 + 4.6i across c and 1.1 + 5.7i along c."]}, "run_times": {"this_property": ["r²SCAN single point with independent-particle optics (10 atoms, 294 k-points, 147-point k-mesh for the optics, 168 bands, k·p interpolation between the k-points): 1.9 min on 4 vCPUs (Intel Xeon)."]}}